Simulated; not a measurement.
{"formula": "YSi0.233Ga0.767", "space_group": "Cmcm", "property": "random alloy", "of": {"alloy": "YSi1-xGax", "x": 0.767}, "method": {"name": "r²SCAN on a special quasirandom cell of 60 atoms, at 0 K and without the entropy of mixing", "program": "The DFT code, and icet 4.0 for the arrangement", "known_error": "We have no test on such alloys, and in our tests on eight alloys of two metals, the mixing energy missed the measured or fitted one by 17 meV per atom on average, and by 48 in Cu–Au."}, "notes": ["The cell's spins were started in the ferromagnetic order that was found for YGa. No other start was tried, so a lower state may exist, and a real alloy's spins may be disordered. The mixing energy is taken from each end member's own lowest state, which for YSi has no moments.", "In our tests on metals, r²SCAN made strong magnets' moments 14% too large on average, and gave moments to many that have no magnetic order, which can also shift a mixing energy.", "The distances are means over each shared site's 2 nearest atoms.", "The formation energy is relative to hcp Y (ferromagnetic in r²SCAN, unlike the real metal; the moments lower that metal by about 40 meV per Y atom), α-Ga and diamond Si."], "values": {"mixing_energy_meV_per_atom": -9.2, "interaction_parameter_eV_per_shared_site": -0.103, "formation_energy_eV_per_atom": -0.805, "net_spin_moment_μB_per_atom": 0.14, "mean_sizes_of_spin_moments_in_atomic_spheres_μB": {"Y": 0.11}, "density_g_per_cm3": 5.29, "volume_Å3_per_atom": 23.37, "volume_above_vegards_law_percent": -0.1, "mean_nearest_neighbour_distances_Å": {"Si–Si": 2.51, "Si–Ga": 2.54, "Ga–Ga": 2.58}}, "structure": {"cell": {"a": 4.311, "b": 10.796, "c": 4.017}, "sites": [["Y", "4c", 0, 0.14, 0.25], [{"Si": 0.233, "Ga": 0.767}, "4c", 0, 0.4264, 0.25]], "relaxed_in": "r²SCAN", "starting_structure": "one between the relaxed YSi and YGa, both begun in the structure of YSi, which is a calculated one from the Materials Project"}, "ground_state": {"method": "r²SCAN", "program": "dft", "energy_above_hull_meV_per_atom": 3}, "notes_on_the_results": {"notes": ["Among measured and predicted phases the hull is of YGa (Cmcm) and Y2GaSi (P2_1/m), and lies 12 meV per atom below the end members in this structure, from which the mixing energy is taken.", "The mixing energy takes the end members on the cell's own k-points, and would be −9.2 meV per atom with them on their usual meshes. In our tests on small cells of metals, the k-points left errors of up to 4 meV per atom in the mixing energy.", "The structure is the supercell's average, in YSi's symmetry, and the atoms lie up to 0.04 Å from its sites. A learned potential took the relaxation's first steps, and DFT finished it."]}, "run_times": {"this_property": ["r²SCAN single point, 10 runs: from 2 s (4 atoms, 120 k-points, spin-polarised) to 20 s (8 atoms, 210 k-points, spin-polarised, light settings) on 4 vCPUs, summing to 74 s.", "r²SCAN single point, 2 runs (8 atoms, spin-polarised, light settings): 5 s (256 k-points) and 7 s (192 k-points) on 16 vCPUs (AMD EPYC).", "r²SCAN relaxation (4 atoms, 448 k-points, 5 steps): 7 s on 4 vCPUs (Intel Xeon 6975P-C).", "r²SCAN relaxation (4 atoms, 2,496 k-points, 5 steps): 12 s on 16 vCPUs (Intel Xeon).", "r²SCAN single point with band energies (4 atoms, 480 k-points, bands at 401 k-points): 8 s on 4 vCPUs (AMD EPYC 9R45).", "The learned potential PET-MAD, first guess at the structure, which DFT may not use (4 atoms): 15 s on 4 vCPUs (AMD EPYC).", "r²SCAN single point, 9 runs: from 6 s (4 atoms, 320 k-points, light settings) to 22 s (4 atoms, 320 k-points, spin-polarised, light settings) on 4 vCPUs (AMD EPYC), summing to 98 s.", "r²SCAN single point, 5 runs: from 9 s (8 atoms, 192 k-points, spin-polarised, light settings) to 13 min (60 atoms, 80 k-points, spin-polarised) on 16 vCPUs (AMD EPYC), summing to 14 min.", "r²SCAN relaxation, 4 runs: from 11 s (4 atoms, 400 k-points, spin-polarised, 4 steps) to 11 min (60 atoms, 36 k-points, spin-polarised, 5 steps) on 16 vCPUs (AMD EPYC), summing to 12 min.", "r²SCAN relaxation (4 atoms, 400 k-points, 4 steps): 10 s on 4 vCPUs (AMD EPYC).", "r²SCAN single point with band energies (4 atoms, 2,160 k-points, bands at 347 k-points, spin-polarised): 19 s on 16 vCPUs (AMD EPYC).", "The learned potential PET-OMat, relaxations of the shaken end members, with the choice of their supercell (60 atoms): 25 s on 4 vCPUs (AMD EPYC).", "icet and the learned potential PET-OMat, search for a special quasirandom structure, and its relaxation to start DFT from (60 atoms): 28 s on 4 vCPUs (AMD EPYC).", "Together these used 7.4 vCPU-hours.", "Its runs, timed or not, include those on its pure end members."]}}